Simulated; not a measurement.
{"formula": "Cs2Ba3Cu2Sb2S10", "space_group": "C2/m", "property": "doping limits", "method": {"name": "r²SCAN+rVV10 supercells of the charged native defects, at one k-point, corrected for their size, and set against HSE06's band edges", "program": "VASP 6.6.1, with our DFT code for the band edges and the permittivity, and pydefect 0.10.1 for the correction", "known_error": "Where two crystals' limits differed by 0.75 eV or more, the one with the lower value had reached the higher measured carrier density in 26 of 26 p-type pairs, mostly against three oxides, and 36 of 47 n-type ones, and in wide gaps the limits can be too hopeful by 0.7 eV or more."}, "notes": ["A limit is the Fermi level at which the first of these native defects costs nothing, and says nothing of whether a dopant dissolves or is shallow.", "The remaining notes are on the crystal's structure and ground state.", "r²SCAN+rVV10 puts Cu's and Ag's filled d levels too high, so such a compound's gap is typically 0.6 to 1.1 eV too narrow, and can close."], "structure": {"cell": {"a": 16.109, "b": 7.41, "c": 9.362, "beta": 116.67}, "sites": [["Cs", "4i", 0.2888, 0, 0.0665], ["Ba", "2a", 0, 0, 0], ["Ba", "4i", 0.1655, 0, 0.5117], ["Cu", "4h", 0, 0.2923, 0.5], ["Sb", "4i", 0.4336, 0, 0.7772], ["S", "4i", 0.3844, 0, 0.4906], ["S", "8j", 0.063, 0.1448, 0.7359], ["S", "8j", 0.1677, 0.2554, 0.2267]], "relaxed_in": "r²SCAN+rVV10", "starting_structure": "a calculated one from the Open Quantum Materials Database"}, "values": {"host_band_gap_eV": 2.41, "p_type_limit_above_valence_band_eV": null, "n_type_limit_below_conduction_band_eV": null, "growth_for_these_limits": "the best for each doping"}, "ground_state": {"method": "r²SCAN+rVV10", "program": "our DFT code", "energy_above_hull_meV_per_atom": 0, "magnetic_order": "none"}, "notes_on_the_results": {"notes": ["The limits are from vacancies of Cs, Ba, Cu, Sb and S; the vacancy of a whole S₂ group; interstitial Cs, Ba, Cu, Sb and S; the antisites Cs on Cu, Cs on Sb, Cs on S, Ba on Cs, Ba on Cu, Ba on Sb, Ba on S, Cu on Cs, Cu on Ba, Cu on Sb, Cu on S, Sb on Cs, Sb on Ba, Sb on Cu, Sb on S, S on Cs, S on Ba, S on Cu, S on Sb and Cs on Ba. Net charges are in brackets, with any spin. The elements' usual charges are no guide here, so each is taken with its electrons paired at growing charges of both signs, up to one that is too great for it, and beyond 4 only as far as its ions' full charges lead. One that involves only Cs or Ba keeps its usual charge, though. Unpaired electrons are tried where one of those states has a level for them. A listed state needn't be the defect's stable one anywhere in the gap, and at a high charge may include carriers that the host traps beside it. A defect that rebuilds its bonds in a way that wasn't calculated may cost less, which would make a limit too hopeful. No group was calculated as an interstitial. The supercell has 57 atoms, and its images lie 9.9 Å apart. There, at one mean-value k-point, away from Γ, VASP relaxed 403 defect structures with PBEsol, and then, with r²SCAN+rVV10, each defect's best at each charge that it held. A relaxation stops, often at its first step in the second functional, once it is predicted to gain under 4 meV more in the first or 8 meV in the second, and that gain is counted. One that runs out of steps may have up to 50 meV left. The size correction (after Kumagai and Oba) uses a static permittivity of 10.0 to 14.6 by axis.", "Aligned by the mean electrostatic potential, HSE06's valence-band top lies 0.61 eV below r²SCAN+rVV10's, and its conduction-band bottom 0.24 eV above r²SCAN+rVV10's, whose gap is 1.57 eV with the supercell's settings. These values leave out spin–orbit coupling, which hardly changes the ground state's gap. HSE06 can make a gap this wide too narrow, and both limits too hopeful. In our tests the limits were up to 0.7 eV too hopeful in main-group oxides and nitrides, and the gaps fell shortest in salts, while those of titanates and a tantalate were about right. The chemical potentials are bounded by the crystal's competing phases, calculated in our DFT code with r²SCAN+rVV10 at 0 K. Any lower form of its own formula is ignored.", "p-type limit: not settled, since the whole cell rearranged around S on Ba (4+), which might pin first. The structures that did settle put it at −0.21 eV or more, counted from the valence-band top into the gap. Only with the Fermi level at that value would Ba on Cs (+), Sb on Ba (+) and S on Sb (+) cost nothing. This is with chemical potentials, counted from the elements at 0 K, of −2.63 eV for Cs, −5.09 eV for Ba, −0.48 eV for Cu, −0.79 eV for Sb and −0.10 eV for S, in equilibrium with solid CsCu₃S₃ from Alexandria and solid Cs₃SbS₄ from the Materials Project. The limit depends on how stable solid CsCu₃S₃ really is, for which only a predicted structure was used.", "In that growth, with the Fermi level at the valence-band top, the formation energies, in the order in which the donors would pin it, are 0.21 eV for Ba on Cs (+), 0.21 eV for Sb on Ba (+), 0.21 eV for S on Sb (+), 0.45 eV for interstitial S (2+), 0.62 eV for the S vacancy (2+), 0.82 eV for Sb on Cs (2+), 0.55 eV for the Sb vacancy (+), 1.70 eV for Sb on S (3+), 0.58 eV for interstitial Cu (+), 1.22 eV for Sb on Cu (2+), 0.63 eV for interstitial S (+, spin 1/2), 2.39 eV for interstitial Sb (3+), 1.63 eV for Sb on S (2+, spin 1/2), 1.65 eV for the S₂ vacancy (2+), 1.90 eV for S on Ba (2+, spin 1), 0.96 eV for the S vacancy (+, spin 1/2), 1.94 eV for Cu on Sb (2+), 3.05 eV for Ba on S (3+, spin 1/2), 1.02 eV for Cu on S (+), 2.06 eV for Cs on S (2+, spin 1/2), 3.15 eV for Cs on S (3+), 1.07 eV for S on Cu (+), 1.08 eV for Cu on Sb (+, spin 1/2), 4.54 eV for Ba on S (4+), 2.44 eV for interstitial Sb (2+, spin 1/2), 2.49 eV for interstitial Cs (2+, spin 1/2), 2.72 eV for Cu on S (2+, spin 1/2), 3.11 eV for Ba on S (2+), 3.12 eV for interstitial Ba (2+), 1.64 eV for Sb on Cu (+, spin 1/2), 1.69 eV for S on Ba (+, spin 1/2), 1.73 eV for Cu on Ba (+, spin 1), 1.96 eV for Sb on S (+), 2.13 eV for Ba on Cu (+), 2.31 eV for S on Cs (+), 2.52 eV for interstitial Sb (+), 2.53 eV for Cs on S (+), 2.84 eV for interstitial Cs (+) and 4.37 eV for interstitial Ba (+, spin 1/2). Where a defect costs more at a greater charge, by these energies it never takes that charge with the Fermi level in the gap. Ba on Cs (+) has 9 S at 3.38 to 3.66 Å, 1 Sb at 3.99 Å and 2 Cs at 4.07 Å, where Cs had 9 S at 3.48 to 3.72 Å, 2 Cs at 3.93 Å and 1 Sb at 4.03 Å.", "n-type limit: not settled, since the whole cell rearranged around the Cu vacancy (4−), one form of the S vacancy (4−) and one form of the S vacancy (3−, spin 1/2), which might pin first. The structures that did settle put it at 1.08 eV or more, counted from the conduction-band bottom into the gap. With the Fermi level at that value, the Cu vacancy (−) and Cs on Ba (−) cost nothing. This is with chemical potentials, counted from the elements at 0 K, of −2.18 eV for Cs, −4.36 eV for Ba, −0.19 eV for Cu, −0.44 eV for Sb and −0.54 eV for S, in equilibrium with solid BaS from the Materials Project, solid Ba₈Sb₆S₁₇ from the Materials Project and solid CsCu₂S₂ (structure by analogy). The limit depends on how stable solid CsCu₂S₂ really is, for which only a predicted structure was used.", "In that growth, with the Fermi level at the conduction-band bottom, the formation energies, in the order in which the acceptors would pin it, are −1.08 eV for the Cu vacancy (−), −1.08 eV for Cs on Ba (−), −2.54 eV for the Cu vacancy (3−), −1.54 eV for the S vacancy (2−), −1.38 eV for the Ba vacancy (2−), −2.04 eV for S on Cs (3−), −1.86 eV for Sb on Cs (3−, spin 1/2), −0.60 eV for the Cs vacancy (−), −2.33 eV for Cu on Cs (4−), −2.29 eV for Sb on Cs (4−), −1.59 eV for Cu on Sb (3−, spin 1/2), −1.97 eV for Cu on Sb (4−), −1.94 eV for S on Ba (4−), −1.45 eV for Cu on Cs (3−, spin 1/2), −1.24 eV for Cu on Ba (3−), −0.82 eV for S on Cs (2−, spin 1/2), −0.81 eV for S on Ba (2−), −0.77 eV for Cu on Sb (2−), −1.52 eV for the S vacancy (4−), −1.52 eV for interstitial S (4−), −1.13 eV for interstitial Cu (3−), −1.06 eV for S on Cu (3−), −1.74 eV for S on Sb (5−), −0.92 eV for Sb on S (3−), −1.19 eV for Cu on S (4−, spin 1/2), −0.59 eV for Cu on Cs (2−), −0.83 eV for Cu on S (3−), −1.38 eV for the Sb vacancy (5−), −0.76 eV for the S vacancy (3−, spin 1/2), −0.88 eV for Cs on Sb (4−), −0.65 eV for Ba on Sb (3−), −0.56 eV for S on Sb (3−), −0.28 eV for interstitial Cu (2−, spin 1/2), −0.41 eV for the Sb vacancy (3−), −0.24 eV for S on Cu (2−, spin 1/2), −0.25 eV for interstitial S (3−, spin 1/2), −0.16 eV for interstitial S (2−), −0.15 eV for Sb on Ba (2−, spin 1/2), −0.08 eV for Sb on Cu (3−, spin 1/2), 0.08 eV for interstitial Sb (4−, spin 1/2), 0.16 eV for Cu on S (2−, spin 1/2), 0.08 eV for Cu on Sb (−, spin 1/2), 0.26 eV for interstitial Sb (3−), 0.21 eV for Sb on Cs (2−), 0.24 eV for S on Sb (2−, spin 1/2), 0.30 eV for Ba on Sb (2−, spin 1/2), 0.37 eV for Cs on Sb (2−), 0.37 eV for Sb on Cu (2−), 0.43 eV for the Sb vacancy (2−, spin 1/2), 0.22 eV for Cu on Ba (−), 0.36 eV for Sb on Ba (−), 0.49 eV for interstitial Cu (−), 0.62 eV for S on Cu (−), 1.27 eV for Ba on S (2−), 0.67 eV for Cu on S (−), 0.70 eV for the Ba vacancy (−, spin 1/2), 0.71 eV for Sb on S (−), 0.77 eV for S on Sb (−), 0.87 eV for S on Cs (−), 0.92 eV for Ba on Sb (−), 1.08 eV for interstitial S (−, spin 1/2), 1.31 eV for S on Ba (−, spin 1/2), 1.43 eV for Cu on Cs (−, spin 1/2), 1.51 eV for Cs on S (−), 1.63 eV for Cs on Sb (−, spin 1/2), 1.64 eV for the Sb vacancy (−, spin 1), 1.80 eV for interstitial Sb (−) and 2.58 eV for Ba on Cu (−). Where a defect costs more at a greater charge, by these energies it never takes that charge with the Fermi level in the gap. For the S vacancy (5−), the S₂ vacancy (2−), the S₂ vacancy (4−), interstitial S (5−), Cs on Cu (2−), Cs on Cu (4−), Cs on S (3−), Cs on S (4−), Ba on Cu (3−), Ba on S (4−), Ba on S (−), Cu on Ba (4−), Cu on Sb (5−), Sb on Ba (3−), Sb on Cu (4−), Sb on S (4−), S on Ba (5−), a lower form of S on Cu (3−), S on Sb (7−), S on Sb (4−) and S on Sb (6−) there is only a rough estimate from PBEsol, by which each would pin the Fermi level later. Around the Cu vacancy (−), its 4 nearest S (at first 2.26 to 2.39 Å away) move about 0.1 Å outwards.", "The Cu vacancy (+), the Sb vacancy (3+), the Sb vacancy (2+), the S vacancy (4+), the S vacancy (3+), the S₂ vacancy (4+), the S₂ vacancy (3+), interstitial Cu (3+), interstitial Cu (2+), interstitial Sb (5+), interstitial Sb (4+), interstitial S (4+), interstitial S (3+), Cs on Cu (2+), Cs on Cu (+), Cs on Sb (2+), Cs on Sb (+), Ba on Cu (3+), Ba on Cu (2+), Ba on Sb (+), Ba on S (+), Cu on Cs (2+), Cu on Cs (+), Cu on Ba (3+), Cu on Ba (2+), Cu on Sb (4+), Cu on Sb (3+), Cu on S (3+), Sb on Cs (4+), Sb on Cs (+), Sb on Cs (3+), Sb on Ba (3+), Sb on Ba (2+), Sb on Cu (4+), Sb on Cu (3+), Sb on S (5+), Sb on S (4+), S on Cs (3+), S on Cs (2+), S on Ba (3+), S on Cu (3+), S on Cu (2+), S on Sb (3+) and S on Sb (2+) are left out, since each doesn't hold that charge here, and takes electrons from the valence band or from distant atoms. Whether a defect holds a charge was tested only in PBEsol or r²SCAN, so a state that is left out might be held with the Fermi level between r²SCAN's band edge and HSE06's. A hole or an electron in a wide orbital that is made of a band's own states is taken to move with that band's edge from r²SCAN to HSE06. The formation energies above include that change, which is 0.61 eV for interstitial Ba (+, spin 1/2), 1.22 eV for Cs on S (3+), 1.22 eV for Ba on S (4+), 0.61 eV for Cu on Ba (+, spin 1), 1.22 eV for Cu on Sb (2+), 0.61 eV for Cu on S (2+, spin 1/2), 1.22 eV for S on Cs (+), 1.22 eV for S on Ba (2+, spin 1), 0.61 eV for S on Ba (+, spin 1/2), 0.61 eV for the Ba vacancy (−, spin 1/2), 0.61 eV for Cu on Cs (−, spin 1/2), 1.22 eV for Sb on Cs (2−) and 0.61 eV for S on Ba (−, spin 1/2)."]}, "run_times": {"this_property": ["Our DFT code, r²SCAN single point (19 atoms, 3×3×3 k-mesh): 12 s on 4 vCPUs (AMD EPYC).", "Our DFT code, r²SCAN single point (19 atoms, 100 k-points): 11 s on 16 vCPUs (AMD EPYC).", "Our DFT code, r²SCAN single point with band energies, 3 runs (19 atoms, 3×3×3 k-mesh): from 11 s (bands at 17 k-points) to 16 s (bands at 68 k-points) on 16 vCPUs (AMD EPYC), summing to 41 s.", "Our DFT code, HSE06 single point with band energies (19 atoms, 3×3×3 k-mesh, bands at 3 k-points): 3.1 min on 16 vCPUs (AMD EPYC).", "Our DFT code, r²SCAN single point with band energies (19 atoms, 36 k-points, bands at 4 k-points): 32 s on 4 vCPUs (Intel Xeon).", "Our DFT code, r²SCAN DFPT Γ-point phonons, permittivity and Born charges with their ground state (19 atoms, 36 k-points, further k-points of its own for the field's response): 64 s on 16 vCPUs (AMD EPYC).", "pydefect, finite-size charge corrections, 516 runs: 1 to 4 s each on 4 vCPUs (AMD EPYC), summing to 20 min.", "Its runs, timed or not, include those on the perfect crystal, and any on an element, but not those behind its hull of competing phases."]}}